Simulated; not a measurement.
{"formula": "Ba2In2O5", "space_group": "Ima2", "property": "point defect", "of": {"defect": "Ba vacancy"}, "method": {"name": "r²SCAN supercell at one k-point, searched from several starting structures in PBEsol, corrected for its size, and set against HSE06's band edges", "program": "VASP 6.6.1, with our DFT code for the band edges and the permittivity, and pydefect 0.10.1 for the correction", "known_error": "This sort of defect wasn't checked systematically, but donors' levels deeper than 0.1 eV were 0.4 eV from measured ones on average, and anion vacancies' 0.6 eV, and localised holes were up to 0.8 eV too deep; formation energies were 0.5 eV off for Schottky and Frenkel pairs, nearly all in halides, and a like calculation of neutral oxygen vacancies was 0.8 eV off."}, "notes": ["Charges from +2 to −2 were calculated, in a supercell of 90 atoms whose images lie 12.6 Å apart. There, at one mean-value k-point, away from Γ, VASP relaxed 50 defect structures with PBEsol, and then, with r²SCAN, the best at each charge that the defect held. A relaxation stops, often at its first step in the second functional, once it is predicted to gain under 4 meV more in the first or 8 meV in the second, and that gain is counted. One that runs out of steps may have up to 50 meV left. The size correction (after Kumagai and Oba) uses a static permittivity of 13.0 to 16.7 by axis.", "At a charge of 0 or above, the vacancy's holes can bond the anions around it in many ways. So further starting structures brought those anions together, or moved one towards the empty site. The most promising new structures, if any, were also relaxed in r²SCAN, and count where it finds them clearly lower. A still lower one isn't ruled out.", "O₂ is taken as no richer than at 1000 K and 1 bar, and all else is at 0 K.", "Only the nearest neighbours are listed, so longer bonds may be left out.", "The remaining notes are on the crystal's structure and ground state.", "The gap of an oxide of Zn, Cd, In or tetravalent Sn in r²SCAN is often half the real one."], "caution": "Some of these results are doubtful; see the notes after them.", "values": {"host_band_gap_eV": 2.19, "stable_charges": [0, -1, -2], "further_charges_may_be_stable": true, "transition_levels": [{"charges": "0/-1", "above_valence_band_eV": null, "below_conduction_band_eV": null}, {"charges": "-1/-2", "above_valence_band_eV": 0.63, "below_conduction_band_eV": 1.55, "kind": "hole localised at the defect"}], "formation_energy_with_fermi_level_at_valence_band_top_eV": {"0": null, "-1": 4.59, "-2": 5.22}, "formation_energy_with_fermi_level_in_mid_gap_eV": 3.04, "growth_for_these_energies": {"favours_the_defect": "most", "chemical_potentials_from_elements_at_0_K_eV": {"Ba": -4.58}, "in_equilibrium_with": ["O₂ gas at 1000 K and 1 bar", "solid Ba₃In₂O₆ from the Materials Project", "solid BaIn₂O₄ from OQMD"]}, "opposite_growth": {"chemical_potentials_from_elements_at_0_K_eV": {"Ba": -2.51}, "in_equilibrium_with": ["elemental In", "solid Ba₃In₂O₆ from the Materials Project", "solid BaIn₂O₄ from OQMD"], "adds_to_formation_energy_eV": 2.07}, "unpaired_electrons": {"-1": 1, "-2": 0}, "capture_of_a_carrier": {"charge_before": -1, "captures": "electron", "zero_phonon_line_eV": 1.55, "relaxation_energy_eV": 0.84, "mean_phonon_energy_meV": 42, "huang_rhys_factor": 20.1, "classical_barrier_to_nonradiative_capture_eV": 0.15, "emission_peak_if_radiative_eV": 0.71, "emission_width_at_300_K_eV": 0.54}}, "structure": {"cell": {"a": 16.709, "b": 6.135, "c": 5.983}, "sites": [["Ba", "8c", 0.1089, 0.0153, 0], ["In", "4a", 0, 0, 0.4952], ["In", "4b", 0.25, 0.5633, 0.0263], ["O", "4b", 0.25, 0.6332, 0.3687], ["O", "8c", 0.0081, 0.7459, 0.2488], ["O", "8c", 0.1371, 0.0537, 0.4742]], "relaxed_in": "r²SCAN", "starting_structure": "a calculated one from the Materials Project"}, "ground_state": {"method": "r²SCAN", "program": "our DFT code", "energy_above_hull_meV_per_atom": 1, "magnetic_order": "none"}, "notes_on_the_results": {"notes": ["Aligned by the mean electrostatic potential, HSE06's valence-band top lies 0.57 eV below r²SCAN's, and its conduction-band bottom 0.23 eV above r²SCAN's, whose gap is 1.38 eV with the supercell's settings. Unless it is said below, a deep level stays put while those edges move, so its depth changes by that edge's shift.", "The level (0/−1) isn't given: a further hole may well be held like the one before it, but this method can't show how deeply. At the level (−1/−2) the hole is localised on a single O (one with 3 Ba and 2 In neighbours). Its energy is taken from the orbital that it empties, in the distorted cell with that orbital filled, since r²SCAN would spread it out, and moves with the valence-band top from r²SCAN to HSE06. It isn't known whether the defect can turn positive.", "At a charge of −2, its 8 nearest O (at first 2.65 to 3.19 Å away) move by up to 0.4 Å outwards. At a charge of −1 the defect has the localised hole. 73% of its orbital is on one O, with 14% in all on two more O nearby. The first O's 2 bonds to In, of 2.12 Å, lengthen by 0.09 Å, and its 3 bonds to Ba, of 2.73 to 2.77 Å, lengthen by between 0.07 and 0.18 Å.", "At a charge of 0 it or the atoms near it can rearrange, but the best such structure that was found misses being stable by 0.43 eV where it comes nearest: one O atom nearby moves 1.6 Å, and then has 1 O at 1.53 Å.", "These energies put the crystal 1 meV per atom above its competing phases of other formulas, which is within the functional's error, so it is taken as level with them, which narrows the chemical potentials' range or fixes them.", "At a charge of −1 the defect can capture an electron from the conduction-band bottom, which frees 1.55 eV. The atoms then move, by 3.0 amu^½ Å in mass-weighted distance, and give 0.84 eV to phonons, so the emission peaks at 0.71 eV. Of that relaxation, 0.27 eV is the correction for the cell's size, mostly for the ions' polarisation beyond it. The motion and its forces are only those within the cell. By the forces that set off that motion, the phonons' mean energy is 42 meV, and so the Huang–Rhys factor is 20. That makes the band 0.44 eV wide at half its height in the cold, and 0.54 eV at 300 K. The two states' parabolas cross 0.15 eV up, which is the classical barrier to capture without light. Any error in HSE06's gap passes into these energies. Stiff modes rule the phonons' mean energy, so the Huang–Rhys factor is a lower bound. In our tests in GaN, this method's emission peaks were 0.15 to 0.9 eV too low.", "These further numbers aren't settled. By r²SCAN's own states, at +2, +1, 0 and −2, without the trapped one, (0/−2) lies 0.12 eV above the valence-band top.", "These numbers aren't settled, and are only for information. With the Fermi level at the valence-band top, the formation energy came out at 4.54 eV or less at a charge of 0. A bound isn't a run's energy, but that of the next charge with a weakly bound carrier added.", "With the Fermi level at the valence-band top, the formation energy is 5.21 eV at a charge of +2. By these runs that charge is never stable, and in a larger cell the defect may not keep it.", "The remaining notes are on the crystal's structure and ground state.", "Learned potentials relaxed some other structures of this formula and put them higher, and DFT didn't calculate them, so one may still be lower."]}, "run_times": {"this_property": ["Our DFT code, r²SCAN single point (18 atoms, 32 k-points): 19 s on 4 vCPUs (Intel Xeon Platinum 8375C).", "Our DFT code, HSE06 single point (18 atoms, 64 k-points): 1.8 min on 16 vCPUs (AMD EPYC).", "Our DFT code, r²SCAN single point with band energies (18 atoms, 64 k-points, bands at 4 k-points): 21 s on 4 vCPUs (AMD EPYC).", "Our DFT code, r²SCAN DFPT Γ-point phonons, permittivity and Born charges with their ground state (18 atoms, 72 k-points, further k-points of its own for the field's response): 2.1 min on 16 vCPUs (Intel Xeon).", "pydefect, finite-size charge corrections, 49 runs: 2 to 4 s each on 4 vCPUs (AMD EPYC), summing to 2.0 min.", "Its runs, timed or not, include those on the perfect crystal, and any on an element, but not those behind its hull of competing phases."]}}